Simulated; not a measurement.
{"formula": "CaAgInF6", "space_group": "P4_2nm", "property": "relaxed structure and formation energy", "method": {"name": "r²SCAN", "program": "dft", "known_error": "On oxides and halides in our tests, it missed measured formation enthalpies by 0.07 eV per atom and volumes by 1% on average. Its competing phases and elements may have used any of our builds. Put on one zero, their energies agreed within 0.13 meV per atom in nine of ten, but about one magnetic run in fifty ended in another state."}, "notes": ["A learned potential took the relaxation's first steps, and DFT finished it. No distortion of lower symmetry was looked for, except any that an order of spins or orbitals brings, so the crystal may be unstable against one.", "The hull is built from a list of measured and predicted phases of these elements, in the same method. Most of those were relaxed by a learned potential and then loosely by DFT, which in a few left the potential's cell as it was.", "In our tests the cohesive energies of 22 transition metals missed by 0.4 eV per atom on average, and a compound carries its elements' errors in proportion.", "A label such as F1 counts that element's sites, in the structure's order.", "The formation energy is relative to fcc Ag, fcc Ca, tetragonal In and F₂ molecules.", "Our list of phases has no other structure of this formula, so none was compared.", "r²SCAN puts Cu's and Ag's filled d levels too high, so such a compound's gap is typically 1 to 2 eV too narrow, and can close."], "values": {"formation_energy_eV_per_atom": -2.894, "energy_above_hull_meV_per_atom": 37, "cohesive_energy_eV_per_atom": 4.3, "band_gap_eV": 2.5, "gap_is_direct": false, "least_direct_gap_eV": 2.67, "density_g_per_cm3": 4.39, "volume_Å3_per_atom": 15.83, "magnetic_order": "none", "dimensions_of_bonding": 3, "is_polar": true, "nearest_neighbours_Å": {"In–F": 2.08, "Ca–F": 2.24, "Ag–F": 2.37}, "neighbours": {"Ag": "6 F (2 at 2.37, 2 at 2.47 and 2 at 2.49 Å) [AgF₆ octahedron, angles 71 to 104°]", "Ca": "6 F (2 at 2.24, 2 at 2.26 and 2 at 2.30 Å) [CaF₆ octahedron, angles 69 to 100°]", "In": "6 F (4 at 2.08 and 2 at 2.10 Å) [InF₆ octahedron, angles 77 to 97°]", "F1": "1 In at 2.10 Å, 1 Ca at 2.30 Å and 1 Ag at 2.37 Å", "F2": "1 In at 2.08 Å, 1 Ca at 2.24 Å and 1 Ag at 2.49 Å", "F3": "1 In at 2.08 Å, 1 Ca at 2.26 Å and 1 Ag at 2.47 Å"}, "shortest_distances_of_other_pairs_Å": {"Ag–Ca": 3.47, "Ag–In": 3.51, "Ca–In": 3.53}, "lowest_mixture_of_other_formulas": [{"formula": "Ag2InF5", "space_group": "Pnma", "share_of_atoms": 0.444, "formation_energy_eV_per_atom": -2.009, "structure_is_from": "Alexandria"}, {"formula": "CaF2", "space_group": "Fm-3m", "share_of_atoms": 0.333, "formation_energy_eV_per_atom": -4.245, "structure_is_from": "the Materials Project"}, {"formula": "InF3", "space_group": "R-3c", "share_of_atoms": 0.222, "formation_energy_eV_per_atom": -2.804, "structure_is_from": "the Materials Project"}], "energy_above_that_mixture_meV_per_atom": 37}, "structure": {"cell": {"a": 5.205, "c": 10.516}, "sites": [["Ag", "2a", 0, 0, 0], ["Ca", "2a", 0, 0, 0.3303], ["In", "2a", 0, 0, 0.6659], ["F", "4c", 0.1777, 0.1777, 0.51], ["F", "4c", 0.1974, 0.1974, 0.8078], ["F", "4c", 0.2182, 0.2182, 0.179]], "relaxed_in": "r²SCAN", "before_relaxation": {"source": "a calculated one from the Alexandria database", "space_group": "P4_2nm", "cell": {"a": 5.285, "c": 10.675}, "sites": [["Ag", "2a", 0, 0, 0], ["Ca", "2a", 0, 0, 0.3297], ["In", "2a", 0, 0, 0.6659], ["F", "4c", 0.177, 0.177, 0.5093], ["F", "4c", 0.1982, 0.1982, 0.8073], ["F", "4c", 0.2184, 0.2184, 0.18]]}}, "notes_on_the_results": {"notes": ["Through its 6 F, Ag shares edges with 1 Ca and 1 In, and corners with 4 Ca and 4 In. Through its 6 F, Ca shares edges with 1 Ag and 1 In, and corners with 4 Ag and 4 In. Through its 6 F, In shares edges with 1 Ag and 1 Ca, and corners with 4 Ag and 4 Ca.", "No moments survive from a start with parallel spins.", "The band gap is indirect, from R to Γ. The least direct gap lies at Γ."]}, "run_times": {"relaxation_and_ground_state": ["The learned potential PET-MAD, first guess at the structure, which DFT may not use (18 atoms): 13 s on 4 vCPUs (AMD EPYC).", "r²SCAN single point, 2 runs (18 atoms): 26 s (36 k-points, spin-polarised) and 26 s (128 k-points) on 4 vCPUs (AMD EPYC).", "r²SCAN relaxation (18 atoms, 36 k-points, 4 steps): 23 s on 4 vCPUs (AMD EPYC).", "r²SCAN single point with band energies (18 atoms, 36 k-points, bands at 43 k-points): 14 s on 16 vCPUs (AMD EPYC).", "r²SCAN single point with band energies (18 atoms, 36 k-points, bands at 15 k-points): 22 s on 4 vCPUs (AMD EPYC).", "Together these used 11 vCPU-minutes."]}}